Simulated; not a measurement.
{"formula": "NaTlFeBr5", "space_group": "C2/c", "property": "relaxed structure and formation energy", "method": {"name": "r²SCAN+U+rVV10 (U = 2.5 eV on Fe)", "program": "our DFT code", "known_error": "On oxides and halides with a U in our tests, it missed measured formation enthalpies by 0.03 eV per atom and volumes by 2% on average. Its competing phases and elements may have used any of our builds. Put on one zero, their energies agreed within 0.13 meV per atom in nine of ten, but about one magnetic run in fifty ended in another state."}, "notes": ["A learned potential took the relaxation's first steps, and DFT finished it. No distortion of lower symmetry was looked for, except any that an order of spins or orbitals brings, so the crystal may be unstable against one.", "The values with spin–orbit coupling rest on a further run, with no atom moved and the spins started along c. All the others leave it out. In our tests on six compounds, our DFT code and VASP differed by 0.01 eV per atom on average in the coupling's effect on the formation energy.", "The hull is built from a list of measured and predicted phases of these elements, in the same method. Most of those were relaxed by a learned potential and then loosely by DFT, which in a few left the potential's cell as it was.", "The energies of the metals with a U, and of O₂, F₂ and Cl₂, each have a shift that is fitted to measured formation enthalpies.", "A label such as Br1 counts that element's sites, in the structure's order.", "The formation energy is relative to bcc Na, hcp Tl, Fe's fitted energy and solid Br₂.", "Our list of phases has no other structure of this formula, so none was compared.", "Its gap is called direct or indirect in the zone of the magnetic cell, which is twice as large as the crystal's primitive cell and folds its bands.", "In our tests on five chlorides and bromides, the gap in r²SCAN with a U was up to 1.5 eV too narrow.", "r²SCAN+U+rVV10 can choose the wrong magnetic order, or give one to a crystal that really has none."], "values": {"formation_energy_eV_per_atom": -0.972, "energy_above_hull_meV_per_atom": 63, "band_gap_eV": 1.77, "gap_is_direct": false, "least_direct_gap_eV": 1.78, "density_g_per_cm3": 4.29, "volume_Å3_per_atom": 33.03, "magnetic_order": "antiferromagnetic", "kind_of_order_is_decided_in_this_method": true, "net_moment_μB_per_formula_unit": 0.0, "formation_energy_with_spin_orbit_eV_per_atom": -0.948, "band_gap_with_spin_orbit_eV": 1.68, "dimensions_of_bonding": 3, "is_polar": false, "nearest_neighbours_Å": {"Fe–Br": 2.36, "Na–Br": 2.68, "Tl–Br": 2.99}, "neighbours": {"Na": "6 Br (2 at 2.68, 2 at 3.08 and 2 at 3.09 Å, the nearest two 180° apart) [NaBr₆ octahedron, uneven bonds, angles 80 to 100°]", "Tl": "7 Br at 2.99 to 3.66 Å [2 more Br at 4.07 Å]", "Fe": "4 Br at 2.36 Å [FeBr₄ tetrahedron, angles 105 to 113°]", "Br1": "2 Na at 2.68 Å (127° apart) and 1 Tl at 2.99 Å", "Br2": "1 Fe at 2.36 Å, 1 Na at 3.09 Å and 1 Tl at 3.34 Å", "Br3": "1 Fe at 2.36 Å, 1 Na at 3.08 Å and 1 Tl at 3.56 Å"}, "lowest_mixture_of_other_formulas": [{"formula": "TlFeBr3", "space_group": "Pnma", "share_of_atoms": 0.312, "formation_energy_eV_per_atom": -0.907, "structure_is_from": "the Materials Project"}, {"formula": "NaBr", "space_group": "Fm-3m", "share_of_atoms": 0.25, "formation_energy_eV_per_atom": -1.8, "structure_is_from": "the Materials Project"}, {"formula": "TlBr3", "space_group": "C2/m", "share_of_atoms": 0.25, "formation_energy_eV_per_atom": -0.577, "structure_is_by_analogy": true}, {"formula": "FeBr2", "space_group": "P-3m1", "share_of_atoms": 0.188, "formation_energy_eV_per_atom": -0.838, "structure_is_from": "the Materials Project"}], "energy_above_that_mixture_meV_per_atom": 63}, "structure": {"cell": {"a": 9.514, "b": 12.628, "c": 9.616, "beta": 113.82}, "sites": [["Na", "4a", 0, 0, 0], ["Tl", "4e", 0, 0.3311, 0.25], ["Fe", "4e", 0, 0.6728, 0.25], ["Br", "4e", 0, 0.0946, 0.25], ["Br", "8f", 0.1253, 0.2202, 0.6334], ["Br", "8f", 0.1714, 0.4329, 0.9481]], "relaxed_in": "r²SCAN+U+rVV10 (U = 2.5 eV on Fe)", "before_relaxation": {"source": "a calculated one from the Alexandria database", "space_group": "C2/c", "cell": {"a": 9.923, "b": 12.879, "c": 10.038, "beta": 114.09}, "sites": [["Na", "4a", 0, 0, 0], ["Tl", "4e", 0, 0.3216, 0.25], ["Fe", "4e", 0, 0.6712, 0.25], ["Br", "4e", 0, 0.0888, 0.25], ["Br", "8f", 0.1201, 0.2238, 0.6372], ["Br", "8f", 0.1676, 0.4359, 0.9331]]}}, "notes_on_the_results": {"notes": ["Through its 6 Br, Na shares edges with 4 Tl, and corners with 2 Na (Na–Br–Na 127°) and 4 Fe. Through its 7 Br, Tl shares edges with 4 Na, 2 Tl and 1 Fe, and corners with 4 Fe. Through its 4 Br, Fe shares an edge with 1 Tl, and corners with 4 Na and 4 Tl.", "Occupations of the d shells' natural orbitals, out of 1 for each spin, with U = 2.5 eV on Fe: Fe, majority 1.00 × 5 and minority 0.28, 0.27, 0.25, 0.12 × 2."]}, "run_times": {"relaxation_and_ground_state": ["The learned potential PET-OMat, first guess at the structure, which DFT may not use (16 atoms): 7 s on 4 vCPUs (AMD EPYC).", "Our DFT code, r²SCAN+U+rVV10 single point, 12 runs (spin-polarised): from 11 s (32 atoms, 8 k-points, light settings) to 76 s (32 atoms, 48 k-points) on 16 vCPUs (Intel Xeon), summing to 4.2 min.", "Our DFT code, r²SCAN+U+rVV10 single point, 6 runs (16 atoms, light settings): from 13 s (16 k-points) to 21 s (18 k-points, spin-polarised) on 4 vCPUs (Intel Xeon), summing to 1.7 min.", "Our DFT code, r²SCAN+U+rVV10 relaxation (16 atoms, 3×3×3 k-mesh, spin-polarised, 7 steps): 19 s on 16 vCPUs (Intel Xeon).", "Our DFT code, r²SCAN+U+rVV10 single point with band energies, 3 runs (32 atoms, spin-polarised): from 49 s (6 k-points, bands at 14 k-points) to 3.0 min (48 k-points, bands at 59 k-points) on 16 vCPUs (Intel Xeon), summing to 4.9 min.", "Our DFT code, r²SCAN+U+rVV10+SOC single point with band energies (32 atoms, 6 k-points, bands at 14 k-points): 1.9 min on 16 vCPUs (Intel Xeon).", "Together these used 3.1 vCPU-hours."]}}